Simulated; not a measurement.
{"formula": "Bi4O5Br2", "space_group": "P2_1", "property": "effective masses", "method": {"name": "r²SCAN without spin–orbit coupling or phonons, as the bare bands' conductivity masses, averaged over each edge's carriers at 300 K", "program": "The DFT code and BoltzTraP2 26.3.1"}, "notes": ["A carrier's mass is the harmonic mean over directions.", "The distance to the next band is the least at one k-point, among the states within 0.1 eV of the edge.", "Spin–orbit coupling on its heavy atoms can change the masses markedly.", "Coordinates of k are in the reciprocal axes of the conventional cell.", "The remaining notes are on the crystal's structure and ground state.", "With spin–orbit coupling a gap in r²SCAN is usually too narrow, so it needn't be nearer the real one than the gap without."], "caution": "Some of these results are doubtful; see the notes after them.", "structure": {"cell": {"a": 10.986, "b": 5.661, "c": 14.647, "beta": 98.23}, "sites": [["Bi", "2a", 0.0659, 0, 0.2185], ["Bi", "2a", 0.0961, 0.0262, 0.9558], ["Bi", "2a", 0.144, 0.9175, 0.6964], ["Bi", "2a", 0.2241, 0.4384, 0.3707], ["Bi", "2a", 0.2341, 0.4694, 0.1156], ["Bi", "2a", 0.288, 0.42, 0.849], ["Bi", "2a", 0.4074, 0.9293, 0.2937], ["Bi", "2a", 0.4226, 0.9269, 0.5428], ["O", "2a", 0.0423, 0.3701, 0.2907], ["O", "2a", 0.0772, 0.7065, 0.0898], ["O", "2a", 0.0805, 0.205, 0.0955], ["O", "2a", 0.1517, 0.1658, 0.804], ["O", "2a", 0.1526, 0.668, 0.8041], ["O", "2a", 0.1946, 0.3809, 0.964], ["O", "2a", 0.2481, 0.6905, 0.2635], ["O", "2a", 0.252, 0.1778, 0.2601], ["O", "2a", 0.4238, 0.686, 0.4204], ["O", "2a", 0.4219, 0.1674, 0.4198], ["Br", "2a", 0.1143, 0.9008, 0.4449], ["Br", "2a", 0.2835, 0.4218, 0.6188], ["Br", "2a", 0.3732, 0.9064, 0.0552], ["Br", "2a", 0.4484, 0.9228, 0.7741]], "relaxed_in": "r²SCAN", "starting_structure": "a measured one from the Crystallography Open Database"}, "values": {"electron_mass_mₑ": 0.55, "electron_masses_by_direction_mₑ": {"along b": 0.35, "at 2° from [101]": 0.46, "at 15° from [10−1]": 2.4}, "electron_density_of_states_mass_mₑ": 0.7, "effective_density_of_conduction_states_at_300_K_per_cm3": 1.5e+19, "conduction_bottom_at": "zone-boundary point k = (0.5, 0, −0.5)", "distance_to_the_next_conduction_band_eV": 0.17, "hole_mass_mₑ": 9.6, "hole_masses_by_direction_mₑ": {"along b": 6.8, "at 6° from [101]": 7.4, "at 23° from [10−1]": 35}, "hole_density_of_states_mass_mₑ": 12, "effective_density_of_valence_states_at_300_K_per_cm3": 1.1e+21, "valence_top_at": "near k = (0, 0.4, 0)", "distance_to_the_next_valence_band_eV": 0.0}, "ground_state": {"method": "r²SCAN", "program": "dft", "energy_above_hull_meV_per_atom": 0, "magnetic_order": "none"}, "notes_on_the_results": {"notes": ["The remaining notes are on the crystal's structure and ground state.", "The ground state's band edges weren't searched for again with spin–orbit coupling, so its gap with that may be too wide.", "Without spin–orbit coupling, a wide gap in r²SCAN of an oxide of Bi is typically within about 10% of the measured edge of absorption."], "on_the_method": {"known_error": "We have no test on bands as narrow as its holes', whose masses depend strongly on the functional, and whose real carriers often hop as small polarons."}}, "run_times": {"this_property": ["r²SCAN single point with band energies, 7 runs (44 atoms, 12 k-points): from 27 s (bands at 21 k-points) to 5.8 min (bands at 320 k-points) on 16 vCPUs, summing to 19 min.", "BoltzTraP2, band interpolation and Boltzmann transport (44 atoms, 14 bands, 528 irreducible k-points): 11 s on 4 vCPUs (AMD EPYC).", "Together these used 5.2 vCPU-hours."]}}